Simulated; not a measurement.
{"material": "amorphous SiO₂/largely crystalline HfO₂ with an oxide layer of 50% Ba and 50% Ta", "family": "dipole layers between amorphous silica and largely crystalline hafnia", "design": {"dopant": "Ta", "codopant": "Ba", "share": 50}, "added_cations_1e14_per_cm2": {"Ba": 3.63, "Ta": 3.63}, "method": "Learned potentials made this structure. NEP89 quenched the two films, and PET-MAD relaxed them, and then, with every mass set to 25 u, melted the middle of the stack at 5000 K, held it at 3200 K for 4.5 ps, cooled it to 1400 K in 9 ps and then to 100 K, and relaxed it. r²SCAN at 500 eV (PAW, Γ point, dipole correction) then relaxed it for up to 12 steps, towards 0.12 eV/Å. Atoms tagged 0 stayed where the potentials put them, and those tagged 2 moved as one body. The undoped stacks' and crystalline oxides' values were calculated beforehand in the DFT code, with the same PAW files. A threshold shift is the vacuum step of a blank, which is the same stack with a layer of HfO₂, less this stack's.", "check_against_measurements": "This method missed its check: for six elements, differences between mean shifts were 0.32 V off, where 0.25 was allowed and predicting no change gives 0.44. That supports a large change's direction, and not its size. The other quantities are unchecked. No measured shift was compared for Ba.", "limits": "There is no silicon channel, gate metal or fixed charge, and the layer was put at the interface by hand. The potentials have no explicit long-range electrostatics. PET-MAD's energies favour large dipoles more than r²SCAN's do, so it probably exaggerates differences between layers. The slab's free faces can set its gap. The melt's height is fixed by an assumed volume for each oxide, which the added thickness mostly repeats.", "note": "This is one small glass. Its step scatters from glass to glass by 0.6 to 1.2 V, depending on the layer, so only the mean of many is a prediction. A state's shares are as the DFT code divides it among the atoms, and another division would give other shares.", "zero_of_the_shifts": "The blank only adds HfO₂ to HfO₂, which should shift nothing, yet its vacuum step lies 0.26 ± 0.05 V from that of the stack with no layer, for an unknown cause. So the zero of these shifts is unsure by about that much, and those from the blank were mostly more negative than the measured ones.", "threshold_shift_of_all_cells_V": {"mean": -0.731, "standard_error": 0.082, "cells": 128, "mean_from_the_stack_with_no_layer": -0.466}, "r2SCAN": {"vacuum_step_hafnia_less_silica_eV": -0.803, "slab_gap_eV": 4.098, "highest_filled_state_shares": {"Si": 0.04, "O": 0.94, "Hf": 0.0, "Ta": 0.0, "Ba": 0.01}, "lowest_empty_state_shares": {"Si": 0.01, "O": 0.35, "Hf": 0.05, "Ta": 0.58, "Ba": 0.01}, "threshold_shift_V": -0.464, "largest_force_left_eV_per_angstrom": 0.068, "dopants": {"Ba": {"effective_coordination_number": 5.75, "oxygen_bond_angstrom": 2.739, "share_of_its_oxygens_on_Si": 0.29, "share_of_its_oxygens_on_Hf": 0.43}, "Ta": {"effective_coordination_number": 5.1, "oxygen_bond_angstrom": 1.957, "share_of_its_oxygens_on_Si": 0.24, "share_of_its_oxygens_on_Hf": 0.41}}, "Si_O_Si_bridges": 45, "oxygens_on_one_Si": 6, "O_O_bonds": 0}, "structure_from_the_learned_potentials": {"cell_angstrom": [10.5, 10.5, 30.0], "elements": "Si O Si O O O O O O Si O O Si O O O Si O O O Si O O O Si O O O O O Si O Si Si Si Si Si Si O O O O O Si Si O O O Si O O Si O Si Si O O Si O Si O O O O Si O O O O O Si O O O O Hf O O O O Hf O O Hf O Hf Hf O O O O O Hf O Hf O Hf O Hf Hf Hf O Hf O Hf O Hf O Hf O O Hf O O Hf O Hf O O O O O O Hf Hf Hf Hf O O O O Hf O O O O O O O O O Hf O O O O O O Ta O O O O Ba Ba Ba Ba O O Ta Ta O O O O Ta", "tags": "1101011001111011100000001111101011110001110010010010100110011011100100011222211212221212111121121112121222112221121122111211122112222222111122121111111111111111111111", "positions_angstrom": [[8.985, 3.457, 13.334], [8.87, 8.996, 14.676], [9.562, 9.841, 6.665], [1.076, 6.207, 11.268], [8.583, 8.67, 6.057], [0.133, 3.727, 13.487], [1.692, 1.682, 12.356], [3.155, 3.699, 8.22], [9.185, 4.072, 5.96], [2.553, 5.553, 11.541], [2.458, 0.328, 10.194], [10.359, 8.22, 12.408], [7.816, 7.524, 9.788], [2.905, 9.26, 7.953], [5.134, 8.18, 12.432], [6.407, 3.535, 10.394], [2.761, 9.325, 9.582], [1.441, 1.63, 7.656], [7.373, 2.01, 6.14], [2.531, 6.176, 7.67], [7.741, 3.559, 6.591], [5.068, 5.57, 7.95], [2.299, 7.861, 5.729], [6.284, 1.317, 8.411], [1.344, 1.342, 10.78], [1.354, 2.747, 9.953], [9.443, 7.642, 10.055], [5.824, 5.469, 12.099], [5.406, 0.12, 11.623], [8.574, 0.166, 7.682], [5.47, 9.135, 11.127], [7.752, 3.458, 8.247], [5.021, 6.645, 12.901], [7.077, 2.447, 9.367], [7.018, 4.838, 11.2], [8.916, 0.918, 11.509], [7.122, 0.737, 7.155], [2.515, 6.272, 6.052], [0.587, 4.054, 7.675], [4.196, 8.803, 10.106], [8.963, 1.921, 12.779], [3.352, 5.479, 10.109], [2.121, 0.061, 5.752], [1.067, 1.28, 6.087], [8.937, 8.711, 13.048], [4.037, 5.784, 5.575], [10.129, 0.573, 5.752], [1.486, 8.475, 10.163], [3.575, 5.255, 8.504], [0.416, 9.106, 7.177], [8.261, 4.372, 12.165], [7.108, 8.424, 6.756], [8.492, 10.014, 12.188], [5.492, 5.781, 6.389], [1.964, 9.177, 6.626], [6.892, 8.533, 10.633], [5.587, 6.58, 14.438], [1.657, 3.068, 8.392], [7.347, 8.009, 8.315], [1.604, 3.076, 13.236], [7.485, 5.969, 10.132], [6.373, 9.893, 6.596], [3.438, 6.349, 12.641], [2.409, 4.116, 12.3], [0.328, 7.638, 10.944], [0.985, 2.749, 5.378], [1.237, 5.369, 5.504], [8.038, 1.544, 10.314], [6.233, 7.219, 6.123], [6.572, 4.59, 6.063], [0.334, 4.105, 6.075], [7.804, 7.53, 13.169], [4.02, 8.381, 17.155], [2.332, 8.254, 22.802], [0.569, 3.321, 24.617], [4.081, 7.14, 23.089], [5.826, 5.734, 22.603], [0.581, 9.639, 20.676], [3.988, 1.664, 20.88], [7.585, 0.514, 24.554], [5.787, 0.292, 20.49], [4.077, 3.325, 24.615], [0.575, 0.512, 24.56], [4.074, 1.889, 23.09], [0.496, 4.399, 20.711], [0.581, 7.138, 23.095], [9.307, 5.574, 20.464], [7.572, 3.323, 24.613], [7.606, 1.622, 20.981], [9.299, 6.888, 18.857], [7.529, 9.622, 20.516], [9.376, 9.422, 18.802], [9.323, 4.473, 24.19], [9.245, 1.648, 18.957], [5.87, 5.592, 20.446], [2.319, 0.477, 22.605], [9.327, 0.232, 20.439], [4.115, 6.881, 20.95], [7.577, 2.951, 19.421], [2.323, 4.472, 24.19], [2.32, 0.291, 20.412], [5.824, 3.005, 22.795], [0.573, 8.168, 19.199], [4.073, 5.764, 24.556], [0.571, 1.887, 23.088], [4.087, 8.572, 24.617], [7.603, 8.203, 19.026], [0.508, 6.908, 20.904], [5.826, 4.474, 24.184], [7.58, 8.573, 24.615], [5.831, 8.257, 22.794], [4.037, 8.142, 19.237], [0.617, 1.66, 20.843], [9.324, 5.733, 22.609], [2.337, 5.495, 20.512], [9.265, 4.163, 18.823], [9.334, 9.725, 24.186], [9.334, 8.255, 22.802], [5.985, 4.208, 18.777], [0.856, 8.01, 17.095], [4.059, 9.625, 20.669], [0.585, 8.57, 24.622], [7.616, 6.919, 20.87], [4.13, 2.997, 19.188], [0.546, 2.986, 19.233], [7.576, 1.889, 23.084], [5.834, 9.722, 24.185], [7.587, 4.37, 20.81], [3.885, 3.008, 17.087], [5.828, 0.48, 22.603], [7.572, 5.766, 24.562], [7.58, 7.14, 23.089], [4.077, 0.514, 24.558], [2.322, 3.001, 22.805], [9.329, 0.48, 22.599], [2.317, 5.729, 22.607], [2.301, 2.618, 14.667], [1.312, 0.344, 16.403], [2.299, 4.091, 19.055], [2.289, 9.424, 18.834], [0.575, 5.762, 24.567], [2.332, 9.723, 24.19], [5.858, 1.754, 19.123], [9.323, 3.007, 22.797], [7.769, 6.333, 15.965], [2.426, 8.744, 14.794], [5.796, 9.261, 15.017], [5.833, 7.021, 18.988], [2.342, 2.004, 16.58], [5.697, 9.606, 18.734], [4.18, 4.41, 20.645], [6.584, 1.02, 16.576], [0.805, 2.978, 17.083], [3.796, 0.003, 13.474], [10.102, 5.528, 16.465], [6.105, 4.266, 15.88], [9.17, 0.404, 16.438], [7.259, 8.71, 16.951], [8.355, 3.639, 14.785], [5.581, 10.027, 16.762], [7.153, 7.791, 15.033], [10.382, 0.681, 10.829], [2.344, 6.897, 19.088], [2.361, 1.606, 18.751], [3.797, 0.35, 16.372], [2.315, 9.121, 16.523]]}, "structure_after_r2SCAN": {"cell_angstrom": [10.5, 10.5, 30.0], "elements": "Si O Si O O O O O O Si O O Si O O O Si O O O Si O O O Si O O O O O Si O Si Si Si Si Si Si O O O O O Si Si O O O Si O O Si O Si Si O O Si O Si O O O O Si O O O O O Si O O O O Hf O O O O Hf O O Hf O Hf Hf O O O O O Hf O Hf O Hf O Hf Hf Hf O Hf O Hf O Hf O Hf O O Hf O O Hf O Hf O O O O O O Hf Hf Hf Hf O O O O Hf O O O O O O O O O Hf O O O O O O Ta O O O O Ba Ba Ba Ba O O Ta Ta O O O O Ta", "tags": "1101011001111011100000001111101011110001110010010010100110011011100100011222211212221212111121121112121222112221121122111211122112222222111122121111111111111111111111", "positions_angstrom": [[9.014, 3.53, 13.221], [8.887, 9.17, 14.537], [9.562, 9.841, 6.665], [1.078, 6.263, 11.204], [8.583, 8.67, 6.057], [0.133, 3.9, 13.191], [1.636, 1.762, 12.289], [3.155, 3.699, 8.22], [9.185, 4.072, 5.96], [2.574, 5.672, 11.461], [2.487, 0.356, 10.204], [10.376, 8.297, 12.335], [7.835, 7.503, 9.761], [2.905, 9.26, 7.953], [5.095, 8.336, 12.333], [6.308, 3.568, 10.354], [2.78, 9.355, 9.568], [1.441, 1.63, 7.656], [7.373, 2.01, 6.14], [2.531, 6.176, 7.67], [7.741, 3.559, 6.591], [5.068, 5.57, 7.95], [2.299, 7.861, 5.729], [6.284, 1.317, 8.411], [1.325, 1.352, 10.736], [1.325, 2.763, 9.932], [9.458, 7.637, 10.004], [5.782, 5.597, 12.033], [5.562, 0.226, 11.328], [8.574, 0.166, 7.682], [5.517, 9.196, 11.0], [7.752, 3.458, 8.247], [4.988, 6.811, 12.817], [7.032, 2.478, 9.355], [6.939, 4.879, 11.141], [8.931, 0.98, 11.44], [7.122, 0.737, 7.155], [2.515, 6.272, 6.052], [0.587, 4.054, 7.675], [4.228, 8.834, 10.022], [9.021, 1.961, 12.737], [3.411, 5.603, 10.069], [2.121, 0.061, 5.752], [1.067, 1.28, 6.087], [8.952, 8.811, 12.941], [4.037, 5.784, 5.575], [10.129, 0.573, 5.752], [1.495, 8.522, 10.118], [3.575, 5.255, 8.504], [0.416, 9.106, 7.177], [8.154, 4.378, 12.114], [7.108, 8.424, 6.756], [8.468, 10.077, 12.059], [5.492, 5.781, 6.389], [1.964, 9.177, 6.626], [6.916, 8.487, 10.617], [5.551, 6.814, 14.342], [1.657, 3.068, 8.392], [7.347, 8.009, 8.315], [1.6, 3.237, 13.021], [7.493, 5.947, 10.06], [6.373, 9.893, 6.596], [3.405, 6.466, 12.6], [2.472, 4.179, 12.064], [0.337, 7.688, 10.888], [0.985, 2.749, 5.378], [1.237, 5.369, 5.504], [8.063, 1.665, 10.286], [6.233, 7.219, 6.123], [6.572, 4.59, 6.063], [0.334, 4.105, 6.075], [7.826, 7.636, 13.064], [4.021, 8.852, 16.76], [2.356, 8.877, 22.38], [0.593, 3.944, 24.195], [4.104, 7.764, 22.667], [5.85, 6.357, 22.181], [0.6, 10.23, 20.267], [4.026, 2.262, 20.463], [7.609, 1.137, 24.132], [5.801, 0.888, 20.074], [4.1, 3.948, 24.194], [0.599, 1.135, 24.138], [4.098, 2.513, 22.669], [0.526, 4.992, 20.31], [0.604, 7.761, 22.674], [9.344, 6.16, 20.063], [7.596, 3.946, 24.191], [7.639, 2.232, 20.565], [9.341, 7.465, 18.465], [7.542, 10.232, 20.105], [9.396, 10.0, 18.4], [9.347, 5.096, 23.768], [9.259, 2.228, 18.526], [5.887, 6.18, 20.041], [2.343, 1.1, 22.184], [9.348, 0.829, 20.016], [4.126, 7.478, 20.544], [7.613, 3.547, 19.023], [2.346, 5.096, 23.769], [2.341, 0.848, 20.026], [5.848, 3.628, 22.374], [0.596, 8.749, 18.793], [4.097, 6.387, 24.135], [0.594, 2.51, 22.666], [4.111, 9.196, 24.195], [7.653, 8.756, 18.68], [0.534, 7.51, 20.495], [5.85, 5.097, 23.763], [7.604, 9.196, 24.193], [5.855, 8.88, 22.372], [4.05, 8.715, 18.85], [0.626, 2.251, 20.437], [9.348, 6.356, 22.188], [2.362, 6.075, 20.104], [9.309, 4.747, 18.433], [9.358, 10.349, 23.764], [9.358, 8.878, 22.38], [5.992, 4.784, 18.392], [0.883, 8.514, 16.702], [4.08, 10.214, 20.288], [0.609, 9.193, 24.201], [7.653, 7.522, 20.465], [4.173, 3.584, 18.807], [0.561, 3.568, 18.842], [7.6, 2.512, 22.662], [5.857, 10.346, 23.764], [7.615, 4.976, 20.399], [3.929, 3.476, 16.729], [5.852, 1.104, 22.181], [7.596, 6.389, 24.14], [7.604, 7.763, 22.668], [4.101, 1.137, 24.137], [2.346, 3.624, 22.383], [9.353, 1.103, 22.177], [2.341, 6.352, 22.185], [2.368, 2.953, 14.416], [1.297, 0.82, 16.084], [2.332, 4.644, 18.666], [2.321, 9.985, 18.435], [0.598, 6.385, 24.145], [2.356, 10.346, 23.769], [5.912, 2.331, 18.692], [9.347, 3.631, 22.375], [7.722, 6.625, 15.853], [2.441, 9.296, 14.37], [5.805, 9.582, 14.689], [5.855, 7.615, 18.622], [2.357, 2.449, 16.33], [5.671, 10.187, 18.34], [4.205, 5.01, 20.251], [6.548, 1.468, 16.073], [0.838, 3.507, 16.712], [3.973, 0.457, 13.176], [10.158, 6.031, 16.126], [6.141, 4.487, 15.596], [9.158, 0.969, 15.964], [7.238, 9.147, 16.64], [8.497, 3.699, 14.712], [5.579, 10.468, 16.374], [7.118, 8.058, 14.884], [10.375, 0.681, 10.738], [2.364, 7.456, 18.679], [2.375, 2.142, 18.385], [3.801, 0.797, 16.026], [2.328, 9.616, 16.117]]}, "run_times": ["melt and quench of 2 cells with the learned potential PET-MAD, 64 runs (166 atoms): 1,967 to 9,373 s each on 4 vCPUs (AMD EPYC, Intel Xeon).", "r²SCAN relaxation, 128 runs (166 atoms): 128 to 1,095 s each on 16 vCPUs (AMD EPYC, Intel Xeon).", "HSE06 single point, 4 runs (166 atoms): 546 to 1,048 s each on 16 vCPUs (AMD EPYC, Intel Xeon)."]}